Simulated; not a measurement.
{"formula": "GaSe2", "space_group": "P1", "property": "second-order optical susceptibility", "method": {"name": "r²SCAN perturbation theory to third order, for the electrons at low frequency with the ions held, on the structure from r²SCAN+rVV10", "program": "The DFT code, with our own scripts for the figures over directions", "known_error": "In our tests on CdTe, ZnGeP₂, GaAs and ZnO, whose gaps in r²SCAN are under 1.5 eV, the largest entries were 1.2, 1.2, 1.35 and 3.2 times those measured with infrared light (ZnO's by Zu et al., arXiv:2304.14532), and a smaller entry was far rougher."}, "notes": ["The response has local fields but no excitons, and keeps r²SCAN's own gap, which is about 1.2 eV on its k-mesh, though a mesh can miss the band edges.", "d is half of χ⁽²⁾, in Voigt's notation with x along a and y in the plane of a and b. Symmetry, and Kleinman's at low frequency, gives the entries that aren't listed, and all change sign in the inverted crystal.", "A powder's d is Kurtz and Perry's root mean square over orientations, which ignores phase matching. The largest d is a size, without its sign."], "caution": "The crystal's structure or ground state is in some doubt; see the notes after the results.", "values": {"powder_d_pm_per_V": 146, "largest_d_with_pump_and_harmonic_polarised_alike_pm_per_V": 328, "light_polarised_for_that_d": "at θ = 59° from z and φ = −128° from x", "d_pm_per_V": {"d11": -110, "d22": -104, "d12": -84.7, "d23": -75.0, "d32": 73.7, "d14": 60.8, "d31": 54.2, "d13": -35.6, "d16": -32.7, "d33": 20.9}, "refractive_indices_for_light_polarised": {"at θ = 42° from z and φ = 33° from x": 2.518, "at θ = 78° from z and φ = 137° from x": 2.715, "at θ = 50° from z and φ = −123° from x": 3.463}, "miller_ratio_pm_per_V": 0.336}, "structure": {"cell": {"a": 3.849, "b": 6.041, "c": 6.901, "alpha": 69.54, "beta": 87.06, "gamma": 81.91}, "sites": [["Ga", "1a", 0, 0, 0], ["Ga", "1a", 0.324, 0.582, 0.739], ["Se", "1a", 0.1234, 0.9949, 0.6667], ["Se", "1a", 0.4014, 0.4863, 0.4292], ["Se", "1a", 0.4973, 0.8919, 0.2387], ["Se", "1a", 0.8427, 0.4184, 0.9709]], "relaxed_in": "r²SCAN+rVV10", "starting_structure": "a calculated one from the Alexandria database"}, "ground_state": {"method": "r²SCAN+rVV10", "program": "dft", "energy_above_hull_meV_per_atom": 82, "magnetic_order": "none"}, "notes_on_the_results": {"notes": ["Miller's ratio is the powder's d over the cube of the mean linear susceptibility. The run bounds its own numerical error at 0.03 pm/V in an entry of d.", "The remaining notes are on the crystal's structure and ground state.", "At its size, the gap in r²SCAN+rVV10 is typically 20 to 40% too narrow, by our tests, and can be under half the real one."]}, "run_times": {"this_property": ["r²SCAN DFPT Raman tensors and χ⁽²⁾ with their ground state (6 atoms, 96 k-points, 1,008-point k-mesh for the density and further k-points of its own for the field's response): 43 min on 16 vCPUs (Intel Xeon)."]}}